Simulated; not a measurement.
{"formula": "Fe2CoSi", "space_group": "P4mm", "property": "Bader charges", "method": {"name": "r²SCAN, with Bader's analysis of the density", "program": "our DFT code", "known_error": "In our tests on over 100 crystals, our DFT code's and VASP's mean charges of an element differed by 0.01 e in the median, and by about 0.3 e at most, in perchlorates, where our DFT code's match a calculation with all the electrons."}, "notes": ["Sites are numbered by element in the order of the structure's list, and are given only where an element's atoms differ by 0.05 e or more.", "A Bader charge is not an oxidation state: in a salt it's usually smaller, and in an alloy it also counts how the atoms share the space.", "Our own script averages the atoms' charges, and gives any maximum of the density on a bond between two like atoms of a non-metal or metalloid to those atoms.", "Electrons between the atoms, as in an electride, count as an atom's unless the density has a maximum there.", "The remaining notes are on the crystal's structure and ground state.", "r²SCAN puts the magnetic metals Cr, Fe and Co too low in energy beside many of their compounds, so one that has been made can seem unstable, most of all where that element is among its competing phases.", "r²SCAN can give a metal moments that are too large, or that the real one lacks, and can choose the wrong order."], "caution": "The crystal's structure or ground state is in some doubt; see the notes after the results.", "values": {"mean_charges_e": {"Fe": 0.06, "Co": -0.35, "Si": 0.24}, "charges_of_unlike_sites_e": {"Fe1": -0.19, "Fe2": 0.3}, "mean_basin_volumes_Å3": {"Fe": 10.7, "Co": 11.4, "Si": 11.0}}, "structure": {"cell": {"a": 2.836, "c": 5.447}, "sites": [["Fe", "1a", 0, 0, 0], ["Fe", "1b", 0.5, 0.5, 0.2536], ["Co", "1a", 0, 0, 0.5169], ["Si", "1b", 0.5, 0.5, 0.7608]], "relaxed_in": "r²SCAN", "starting_structure": "a calculated one from the Alexandria database"}, "ground_state": {"method": "r²SCAN", "program": "our DFT code", "energy_above_hull_meV_per_atom": 102, "magnetic_order": "antiferromagnetic"}, "notes_on_the_results": {"notes": ["The remaining notes are on the crystal's structure and ground state.", "Another structure of this formula, one from the Materials Project in space group F-43m, lies 89 meV per atom below the crystal."]}, "run_times": {"this_property": ["Our DFT code, r²SCAN single point with Bader charges (8 atoms, 2,312 k-points, spin-polarised): 41 s on 16 vCPUs (Intel Xeon)."]}}